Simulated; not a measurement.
{"title": "Later ligand exchange, on amorphous InGaZnO₄ with 6.9 OH per nm²: first SiCl₄ binds at O–H and loses Cl as HCl; and in this step the grafted group loses Cl as HCl to another O–H", "sort": "later ligand exchange", "process": "Steps of this sort occur in a precursor's half-cycle of atomic layer deposition. These molecules and this surface are one of many combinations that were calculated for comparison, and need not be a working process.", "equation": "O–H* + O–SiCl₃* → (O)₂SiCl₂* + HCl", "notation": "A star marks what is bound to the surface. The atoms before a grafted atom count the surface's hydrogens that its ligands have taken, and it may be bonded to more.", "surface": "amorphous InGaZnO₄ with 6.9 OH per nm², carrying the product of O–H* + SiCl₄ → O–SiCl₃* + HCl. Its Si atom is bonded to one O of the face's own", "molecules": ["SiCl₄, silicon tetrachloride", "HCl, hydrogen chloride"], "series": [{"series": "on several surfaces: first SiCl₄ binds at X–H and loses Cl as HCl; and in this step the grafted group loses Cl as HCl to another X–H", "what_changes": "the surface", "here": "amorphous InGaZnO₄ with 6.9 OH per nm²"}, {"series": "on amorphous InGaZnO₄ with 6.9 OH per nm²: first MCl₄ binds at O–H and loses Cl as HCl; and in this step the grafted group loses Cl as HCl to another O–H", "what_changes": "the central atom M", "here": "Si"}, {"series": "on amorphous InGaZnO₄ with 6.9 OH per nm²: first SiL₄ binds at O–H and loses L as HL; and in this step the grafted group loses L as HL to another O–H", "what_changes": "the ligand L", "here": "Cl"}, {"series": "on amorphous InGaZnO₄ with 6.9 OH per nm²: first a precursor of Si binds at O–H and loses Cl as HCl; and in this step the grafted group loses Cl as HCl to another O–H", "what_changes": "the rest of the precursor", "here": "SiCl₄"}, {"series": "on amorphous InGaZnO₄ with 6.9 OH per nm²: SiCl₄ loses one Cl after another, the first as it arrives from the gas", "what_changes": "the number of ligands already lost", "here": 1}], "method": {"slab": "The slab was cut from a glass that the learned potential PET-MAD-S 1.6 quenched from the melt, and that r²SCAN+rVV10 relaxed to zero stress. Its lower part is held, and carries three split water molecules. That potential placed the water, and annealed the slab, and r²SCAN+rVV10 then chose among several forms. This is one patch of 1.2 nm² of one glass, whose sites differ from each other and from other patches'. For this record DFT relaxed all but the 49 held atoms of the slab's 108 (Ga₁₂In₁₂Zn₁₂SiH₁₃O₅₅Cl₃), in a periodic cell of 10.83 by 10.76 Å at 88° (1.16 nm²) that is 27.5 Å high.", "dft": "Plane-wave PAW DFT in our DFT code, with a cutoff of 540 eV (around which the plane waves fade out), the Γ point alone, Gaussian smearing of 0.01 eV and a dipole correction. Each gas is one molecule in a box, at the same cutoff. Structures were converged on r²SCAN+rVV10's own forces, to 0.03 eV/Å unless a doubt says otherwise, by our optimiser, in which a learned potential only chooses the next point. Each energy is then a single point with a search for lower electronic states, magnetic ones included. The values in HSE06-D3(BJ), rev-vdW-DF2, RPBE and ωB97M-V are such single points on r²SCAN+rVV10's structures, and not those methods' own minima or saddles. RPBE has no dispersion term, so can put a state that dispersion binds, as it does a large adsorbed molecule, far too high.", "search": "Paths were searched with the potential PET-MAD (PET-MAD-S 1.6, learned from r²SCAN without spin), with D3(BJ) added. From 27 choices of reacting atoms it relaxed 224 poses with the bonds half made, tried to climb from 33 of them to saddles, and drove the bonds from 20 other starts, and found 8 paths, repeats included. The choices were of these sorts: at an OH bonded to one Ga, with that group's own hydrogen; at an OH bonded to one Ga and one In, with that group's own hydrogen; at an OH bonded to two Zn, with that group's own hydrogen; at an OH bonded to two Zn, with the proton of a neighbour, an OH bonded to one Ga; at an OH bonded to one Ga, with the proton of a neighbour, an OH bonded to two Zn; at an O atom bonded to two Ga and one Zn, with the proton of a neighbour, an OH bonded to one Ga; at an O atom bonded to two Ga and one In, with the proton of a neighbour, an OH bonded to one Ga and one In; at an O atom bonded to two Ga and one Zn, with the proton of a neighbour, an OH bonded to two Zn. A second learned potential made 171 further searches for saddles. The path that is given began as the second potential's proposal. 6 of the lowest paths were then tried in DFT. The record gives one that runs downhill from the gas if there is one, and otherwise the lowest, preferring those without side reactions. Each saddle has a negative curvature in DFT, and was followed down on both sides. A lower path, or another reaction altogether, may exist.", "zero_point_terms": "They are harmonic, from the vibrations of 8 atoms at and around the reacting bonds, with all the others held. Each is for r²SCAN+rVV10's own states, and needn't suit a method whose value is between others.", "warnings": "The optimiser's points go through the program's interface for dynamics, which can warn of a trajectory's energy whenever the search jumps to an unrelated structure. A real change of electronic state at a given structure shows against its single point, and is then listed as a doubt."}, "known_errors": ["This sort of step missed our check against measurements. Against 4 measured apparent activation energies, of silanes with silica's OH and of water with Al–CH₃, with zero-point terms added, r²SCAN+rVV10 was off by 0.27 eV on average (31% of their mean size), and too low in 2. On the same structures the error was 0.26 eV (30%) in HSE06-D3(BJ), 0.28 eV (33%) in rev-vdW-DF2, 0.48 eV (56%) in RPBE. Of 5 differences over 0.3 eV between those cases, r²SCAN+rVV10 had the right sign in 3, and was off by 0.45 eV (55%) on average. One reference was measured in supercritical CO₂, and one is our slope through two measured rates. No barrier of a metal precursor, or on a nitride, was checked. As a rough test of energies, one molecule's ligand exchanges in r²SCAN+rVV10 released this share of a whole cycle's measured heat, which includes the film's condensation: 72% for Al₂O₃.", "In 97 random steps of this kind, searched with one potential, a second search with twice the tries found a path more than 0.1 eV lower, or one with no barrier, in 16, where barriers averaged 0.9 eV. Three slower ones hadn't ended, and neither search can find a mechanism that wasn't among its routes.", "On our structures, mostly of non-metals, VASP's single points repeated 133 of r²SCAN+rVV10's barriers to 0.008 eV on average (1% of their mean size), and 159 reaction energies to 0.012 eV (1%). A finer k-mesh moved such values by under 0.01 eV on average (under 1%), and by 0.17 eV at most.", "Energies are electronic ones, extrapolated to no smearing, with no zero-point, thermal or entropy terms and no spin–orbit coupling. They hold for this slab and coverage, and the slab's size wasn't varied for this case."], "doubts": ["Some of these results are doubtful; see the notes after them."], "reacting_bonds": {"site_and_mechanism": "at an OH bonded to one Ga, with that group's own hydrogen", "bonds_to_form": ["H101–Cl107", "Si105–O97"], "bonds_to_break": ["O97–H101", "Si105–Cl107"]}, "outcome": "Two saddles were found on the path.", "values": [{"quantity": "barrier", "definition": "The energy of saddle 1 less that of the surface before the step. It's the path's largest rise from a minimum to a later saddle.", "eV": {"r²SCAN+rVV10": 0.5, "HSE06-D3(BJ)": 0.54, "rev-vdW-DF2": 0.55, "RPBE": 0.91, "ωB97M-V": 0.5}, "agreement": "The slab's 4 methods with dispersion span 0.05 eV, or 10% of r²SCAN+rVV10's value.", "zero_point_term_to_add_eV": {"r²SCAN+rVV10": 0.03}}, {"quantity": "reverse barrier", "definition": "The energy of saddle 1 less that of the path's end. It's the largest such rise on the way back from the path's end.", "eV": {"r²SCAN+rVV10": 0.82, "HSE06-D3(BJ)": 0.83, "rev-vdW-DF2": 0.79, "RPBE": 0.95, "ωB97M-V": 0.76}, "agreement": "The slab's 4 methods with dispersion span 0.07 eV, or 9% of r²SCAN+rVV10's value.", "zero_point_term_to_add_eV": {"r²SCAN+rVV10": 0.09}}, {"quantity": "reaction energy", "definition": "The energy of the products apart less that of the surface before the step. It's negative where the step releases energy. The surface after was relaxed from this path's end, and may not be in its lowest form.", "eV": {"r²SCAN+rVV10": 0.15, "HSE06-D3(BJ)": 0.19, "rev-vdW-DF2": 0.2, "RPBE": 0.08, "ωB97M-V": 0.14}, "agreement": "The slab's 4 methods with dispersion agree on the sign, and span 0.06 eV, or 40% of r²SCAN+rVV10's value. RPBE, without dispersion, has the same sign as r²SCAN+rVV10.", "zero_point_term_to_add_eV": {"r²SCAN+rVV10": -0.11}}, {"quantity": "reaction energy before anything leaves", "definition": "The energy of the path's end less that of the surface before the step.", "eV": {"r²SCAN+rVV10": -0.32, "HSE06-D3(BJ)": -0.29, "rev-vdW-DF2": -0.24, "RPBE": -0.04, "ωB97M-V": -0.26}, "agreement": "The slab's 4 methods with dispersion agree on the sign, and span 0.08 eV, or 25% of r²SCAN+rVV10's value. RPBE, without dispersion, has the same sign as r²SCAN+rVV10.", "zero_point_term_to_add_eV": {"r²SCAN+rVV10": -0.06}}, {"quantity": "desorption energy of what leaves", "definition": "The energy of the products apart less that of the path's end. It includes the surface's relaxation afterwards, and no barrier to it was searched for.", "eV": {"r²SCAN+rVV10": 0.47, "HSE06-D3(BJ)": 0.48, "rev-vdW-DF2": 0.43, "RPBE": 0.12, "ωB97M-V": 0.4}, "agreement": "The slab's 4 methods with dispersion agree on the sign, and span 0.08 eV, or 17% of r²SCAN+rVV10's value. RPBE, without dispersion, has the same sign as r²SCAN+rVV10.", "zero_point_term_to_add_eV": {"r²SCAN+rVV10": -0.05}}], "rate_constants": {"about": "log₁₀ of rates in s⁻¹ over one saddle at one site, by harmonic transition-state theory. Each takes its method's energies, and r²SCAN+rVV10's quantum vibrations of the atoms that the zero-point terms cover, with those under 50 cm⁻¹ raised to that. The spread is that of the methods with dispersion. It isn't the whole error, since tunnelling, other paths, anharmonic motion and the other atoms' entropy are left out. None is given where a barrier is too low for the theory, or from a molecule that the method binds by under 3kT. They haven't been checked against measurements, and aren't rates of growth or etching.", "tables": [{"of": "From the surface before the step over saddle 1.", "rates": [{"celsius": 100, "log10_per_second": {"r²SCAN+rVV10": 4.2, "HSE06-D3(BJ)": 3.7, "rev-vdW-DF2": 3.5, "RPBE": -1.3, "ωB97M-V": 4.2}, "spread_in_decades": 0.7}, {"celsius": 200, "log10_per_second": {"r²SCAN+rVV10": 5.6, "HSE06-D3(BJ)": 5.2, "rev-vdW-DF2": 5.0, "RPBE": 1.3, "ωB97M-V": 5.6}, "spread_in_decades": 0.6}, {"celsius": 300, "log10_per_second": {"r²SCAN+rVV10": 6.5, "HSE06-D3(BJ)": 6.2, "rev-vdW-DF2": 6.1, "RPBE": 2.9, "ωB97M-V": 6.6}, "spread_in_decades": 0.5}, {"celsius": 400, "log10_per_second": {"r²SCAN+rVV10": 7.2, "HSE06-D3(BJ)": 6.9, "rev-vdW-DF2": 6.8, "RPBE": 4.1, "ωB97M-V": 7.2}, "spread_in_decades": 0.4}]}, {"of": "Backwards from the path's end over saddle 1. The molecule can desorb instead, so this doesn't rank gases by how readily they react.", "rates": [{"celsius": 100, "log10_per_second": {"r²SCAN+rVV10": -0.6, "HSE06-D3(BJ)": -0.8, "rev-vdW-DF2": -0.2, "RPBE": null, "ωB97M-V": 0.2}, "spread_in_decades": 1.0}, {"celsius": 200, "log10_per_second": {"r²SCAN+rVV10": 2.0, "HSE06-D3(BJ)": 1.8, "rev-vdW-DF2": 2.3, "RPBE": null, "ωB97M-V": 2.6}, "spread_in_decades": 0.8}, {"celsius": 300, "log10_per_second": {"r²SCAN+rVV10": 3.6, "HSE06-D3(BJ)": 3.5, "rev-vdW-DF2": 3.9, "RPBE": null, "ωB97M-V": 4.1}, "spread_in_decades": 0.6}, {"celsius": 400, "log10_per_second": {"r²SCAN+rVV10": 4.8, "HSE06-D3(BJ)": 4.7, "rev-vdW-DF2": 5.0, "RPBE": null, "ωB97M-V": 5.2}, "spread_in_decades": 0.5}]}]}, "notes": ["A separate search over sites and conformers found no product of this equation alone that lies more than 0.05 eV below this path's."], "states": {"about": "All of these are r²SCAN+rVV10's, unless a key names another method. An atom's number is its place in the cell, and a bonded neighbour is any atom within about 1.3 times the sum of the covalent radii, which at a saddle can be a mere contact. Energies count from the surface before the step, with any arriving gas far away. An imaginary wavenumber is from DFT's curvature along a direction that the optimiser's model gave, so its size is a lower limit. Stiff vibrations are the harmonic ones above 1300 cm⁻¹, of the atoms around the reacting bonds alone. A slab's gap and edges are those of the whole thin slab at its k-points, surface states and underside included, so they aren't the material's own. Where a molecule has no bound empty level, its LUMO is a state of its box. The dipole is the whole cell's, and is positive where its positive end is on top.", "in_order": [{"state": "the surface before the step", "is": "a minimum", "energy_eV": 0.0, "lengths_Å": {"H101–Cl107": 4.4, "Si105–O97": 3.95, "O97–H101": 0.96, "Si105–Cl107": 2.06}, "stiff_vibrations_per_cm": [3835], "bonded_neighbours_Å": {"O97": "H101 0.96, Ga83 1.81", "H101": "O97 0.96", "Si105": "O66 1.58, Cl108 2.02, Cl106 2.05, Cl107 2.06", "Cl107": "Si105 2.06"}, "bader_charges_e": {"O97": -1.24, "H101": 0.57, "Si105": 3.12, "Cl107": -0.78}, "gap_eV": {"r²SCAN+rVV10": 1.84, "HSE06-D3(BJ)": 2.99}, "band_edges_from_the_vacuum_eV": {"r²SCAN+rVV10": {"highest_filled": -6.03, "lowest_empty": -4.18}, "HSE06-D3(BJ)": {"highest_filled": -6.86, "lowest_empty": -3.87}}, "dipole_e_Å": -0.48}, {"state": "the path's start", "is": "a minimum", "energy_eV": 0.0, "lengths_Å": {"H101–Cl107": 3.95, "Si105–O97": 3.91, "O97–H101": 0.96, "Si105–Cl107": 2.02}}, {"state": "saddle 1", "is": "a saddle", "energy_eV": 0.5, "lengths_Å": {"H101–Cl107": 2.24, "Si105–O97": 1.88, "O97–H101": 0.97, "Si105–Cl107": 2.15}, "angles_deg": {"O97–H101–Cl107": 106, "Si105–Cl107–H101": 64, "H101–O97–Si105": 106, "Cl107–Si105–O97": 83}, "imaginary_wavenumber_per_cm": 45, "stiff_vibrations_per_cm": [3667], "bonded_neighbours_Å": {"O97": "H101 0.97, Si105 1.88, Ga83 1.93", "H101": "O97 0.97", "Si105": "O66 1.60, O97 1.88, Cl108 2.15, Cl107 2.15, Cl106 2.20", "Cl107": "Si105 2.15"}, "bader_charges_e": {"O97": -1.38, "H101": 0.62, "Si105": 3.11, "Cl107": -0.76}, "gap_eV": {"r²SCAN+rVV10": 1.87, "HSE06-D3(BJ)": 3.02}, "dipole_e_Å": -0.72}, {"state": "intermediate 1", "is": "a minimum", "energy_eV": 0.32, "lengths_Å": {"H101–Cl107": 2.22, "Si105–O97": 1.77, "O97–H101": 0.98, "Si105–Cl107": 2.27}}, {"state": "saddle 2", "is": "a saddle", "energy_eV": 0.35, "lengths_Å": {"H101–Cl107": 2.01, "Si105–O97": 1.75, "O97–H101": 1.0, "Si105–Cl107": 2.54}, "angles_deg": {"O97–H101–Cl107": 125, "Si105–Cl107–H101": 55, "H101–O97–Si105": 99, "Cl107–Si105–O97": 76}, "imaginary_wavenumber_per_cm": 132, "stiff_vibrations_per_cm": [3155], "bonded_neighbours_Å": {"O97": "H101 1.00, Si105 1.75, Ga83 1.97", "H101": "O97 1.00", "Si105": "O66 1.59, O97 1.75, Cl108 2.03, Cl106 2.18, Cl107 2.54", "Cl107": "Si105 2.54"}, "bader_charges_e": {"O97": -1.43, "H101": 0.62, "Si105": 3.13, "Cl107": -0.73}, "gap_eV": {"r²SCAN+rVV10": 1.85, "HSE06-D3(BJ)": 2.99}, "dipole_e_Å": -0.94}, {"state": "the path's end", "is": "a minimum", "energy_eV": -0.32, "lengths_Å": {"H101–Cl107": 1.32, "Si105–O97": 1.62, "O97–H101": 1.69, "Si105–Cl107": 4.05}, "stiff_vibrations_per_cm": [2332], "bonded_neighbours_Å": {"O97": "Si105 1.62, Ga83 1.86", "H101": "Cl107 1.32", "Si105": "O66 1.59, O97 1.62, Cl108 2.03, Cl106 2.09", "Cl107": "H101 1.32"}, "bader_charges_e": {"O97": -1.51, "H101": 0.4, "Si105": 3.19, "Cl107": -0.44}, "gap_eV": {"r²SCAN+rVV10": 1.86, "HSE06-D3(BJ)": 3.02}, "dipole_e_Å": -0.71}, {"state": "the surface after the step", "is": "a minimum", "lengths_Å": {"Si105–O97": 1.6}, "bonded_neighbours_Å": {"O97": "Si105 1.60, Ga83 1.83", "Si105": "O97 1.60, O66 1.60, Cl108 2.03, Cl106 2.10"}, "bader_charges_e": {"O97": -1.53, "Si105": 3.19}, "gap_eV": {"r²SCAN+rVV10": 1.89, "HSE06-D3(BJ)": 3.04}, "band_edges_from_the_vacuum_eV": {"r²SCAN+rVV10": {"highest_filled": -6.22, "lowest_empty": -4.34}, "HSE06-D3(BJ)": {"highest_filled": -7.05, "lowest_empty": -4.01}}, "dipole_e_Å": -0.57}, {"state": "the leaving gas", "is": "a molecule of HCl", "lengths_Å": {"H101–Cl107": 1.28}, "stiff_vibrations_per_cm": [2972], "bonded_neighbours_Å": {"H101": "Cl107 1.28", "Cl107": "H101 1.28"}, "bader_charges_e": {"H101": 0.29, "Cl107": -0.29}, "homo_lumo_gap_eV": {"r²SCAN+rVV10": 7.77, "HSE06-D3(BJ)": 8.29}}]}, "structures": {"about": "Positions in Å of the reacting groups and the atoms that hold them, with the vacuum along +z. The slab is periodic in its plane, so two bonded atoms may be printed a cell apart. The minima and saddles are r²SCAN+rVV10's.", "the path's start": "O66 7.50 5.82 18.01; Ga83 6.92 9.23 15.63; O97 5.62 9.47 16.87; H101 5.58 10.37 17.20; Si105 5.94 5.82 18.25; Cl106 4.95 6.09 16.47; Cl107 5.32 7.22 19.57; Cl108 5.34 3.99 18.97", "saddle 1": "O66 7.35 6.39 17.92; Ga83 7.03 9.09 15.51; O97 5.99 8.64 17.08; H101 5.99 9.29 17.80; Si105 5.85 6.96 17.90; Cl106 5.15 6.31 15.93; Cl107 5.65 8.14 19.69; Cl108 4.58 5.46 18.76", "saddle 2": "O66 7.28 6.26 17.79; Ga83 7.07 9.13 15.48; O97 6.00 8.84 17.10; H101 6.41 9.42 17.79; Si105 6.09 7.31 17.93; Cl106 4.77 6.38 16.46; Cl107 7.65 8.81 19.25; Cl108 4.84 7.22 19.53", "the path's end": "O66 7.30 6.40 17.78; Ga83 7.06 9.12 15.54; O97 6.16 8.79 17.14; H101 6.61 10.05 18.16; Si105 5.99 7.31 17.79; Cl106 4.55 6.28 16.68; Cl107 7.19 11.03 18.84; Cl108 5.25 7.53 19.66"}, "notes_on_the_results": {"doubts": ["The step draws O66 and O97, which are to hold Si105, from 4.3 to 2.7 Å apart. Its energies include any strain of that, and may be far lower at a closer pair."]}, "run_times": ["search for the lowest product with the learned potential PET-MAD and D3(BJ), 2 runs (108 to 110 atoms): 506 to 684 s each on 16 vCPUs (AMD EPYC).", "first guesses at the step's saddles with the learned potential PET-MAD and D3(BJ), 2 runs (108 to 110 atoms): 445 to 569 s each on 16 vCPUs (AMD EPYC).", "relaxations with a learned potential, and not DFT, 2 runs (106 to 108 atoms): 26 to 38 s each on one shared H100.", "checks of the proposed structures with the learned potential PET-MAD and D3(BJ), 3 runs (108 to 110 atoms): 39 to 122 s each on 8 vCPUs (AMD EPYC, Intel Xeon).", "r²SCAN+rVV10 relaxation in our DFT code, with the learned potential PET-MAD choosing the steps, 9 runs (105 to 108 atoms): 36 to 166 s each on 16 vCPUs (AMD EPYC, Intel Xeon).", "r²SCAN+rVV10 single point in our DFT code, with a search for lower electronic states, 14 runs (105 to 108 atoms): 50 to 154 s each on 16 vCPUs (AMD EPYC, Intel Xeon).", "r²SCAN+rVV10 relaxation of a molecule in our DFT code, with the learned potential PET-MAD choosing the steps, 2 runs (2 to 5 atoms): 17 to 19 s each on 8 vCPUs (AMD EPYC, Intel Xeon).", "r²SCAN+rVV10 single point of a molecule in our DFT code, with a search for lower electronic states, 2 runs (2 to 5 atoms): 19 to 66 s each on 8 vCPUs (AMD EPYC, Intel Xeon).", "search for the step's paths with the learned potential PET-MAD and D3(BJ) (108 atoms): 6,390 s on 16 vCPUs (AMD EPYC).", "searches for saddles and their ends with a learned potential, and not DFT, 3 runs (108 atoms): 44 to 462 s each on one shared H100.", "turning groups about their bonds, with no energies: 3 s on 4 vCPUs (AMD EPYC).", "r²SCAN+rVV10 search for saddles and their ends in our DFT code, with the learned potential PET-MAD choosing the steps (108 atoms): 4,396 s on 16 vCPUs (Intel Xeon).", "rev-vdW-DF2 single point of a molecule in our DFT code, with a search for lower electronic states (2 atoms): 33 s on 8 vCPUs (Intel Xeon).", "RPBE single point of a molecule in our DFT code, with a search for lower electronic states (2 atoms): 29 s on 8 vCPUs (Intel Xeon).", "HSE06-D3(BJ) single point of a molecule in our DFT code, with a search for lower electronic states (2 atoms): 52 s on 8 vCPUs (Intel Xeon).", "ωB97M-V single point of a molecule in our DFT code, with a search for lower electronic states (2 atoms): 82 s on 8 vCPUs (Intel Xeon).", "rev-vdW-DF2 single point in our DFT code, with a search for lower electronic states (108 atoms): 82 s on 16 vCPUs (Intel Xeon).", "RPBE single point in our DFT code, with a search for lower electronic states (108 atoms): 29 s on 16 vCPUs (AMD EPYC).", "HSE06-D3(BJ) single point in our DFT code, with a search for lower electronic states (108 atoms): 15 s on one H100.", "ωB97M-V single point in our DFT code, with a search for lower electronic states (108 atoms): 25 s on one H100.", "rev-vdW-DF2 single points on 4 structures in our DFT code, with a search for lower electronic states (108 atoms): 279 s on 16 vCPUs (Intel Xeon).", "RPBE single points on 4 structures in our DFT code, with a search for lower electronic states (108 atoms): 383 s on 16 vCPUs (Intel Xeon).", "HSE06-D3(BJ) single points on 4 structures in our DFT code, with a search for lower electronic states (108 atoms): 92 s on one H100.", "ωB97M-V single points on 4 structures in our DFT code, with a search for lower electronic states (108 atoms): 4,103 s on 16 vCPUs (Intel Xeon).", "r²SCAN+rVV10 force constants by finite differences in our DFT code, 5 runs (106 to 108 atoms): 361 to 1,133 s each on 16 vCPUs (AMD EPYC, Intel Xeon, Intel Xeon 6975P-C).", "r²SCAN+rVV10 force constants by finite differences in our DFT code (2 atoms): 70 s on 8 vCPUs (Intel Xeon)."]}